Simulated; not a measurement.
{"film": "Mo", "face": "Mo(110)", "precursor": "MoOF4", "co_reactants": ["SiH(CH3)3"], "about": "A calculated cycle of thermal atomic layer deposition (ALD), in growth on one face of the film itself, so it says nothing of nucleation on another material. Its values are calculated, and use a measurement only where they say so. The precursor and the process may never have been tried, and volatility wasn't calculated. * marks an adsorbed species, (g) a gas and (s) a solid. Formulas show which atoms are joined, and no multiple bonds.", "caveat": "In rev-vdW-DF2's tests of this slab with Cl, CO and an adatom, a finer k-mesh than the energies' moved an energy of adsorption by up to 0.03 eV (1.5%), a wider cell (where the site was the same) by 0.02 eV (0.8%), and more held layers by 0.02 eV (0.9%), where the percentages are of those energies' mean size.", "series": ["Thermal ALD on Mo(110) with SiH(CH3)3, in which the metal's precursor changes", "Thermal ALD on Mo(110) from MoOF4, in which the co-reactant changes", "Thermal ALD from MoOF4 and SiH(CH3)3, in which the film or its face changes"], "conditions": "MoOF4 at 10 Pa for 2 s, then SiH(CH3)3 at 100 Pa for 10 s, each followed by 5 s in vacuum.", "method": {"slab": "The slab was cut from the crystal at rev-vdW-DF2's lattice (a = 3.149 Å), and is 6.7 Å thick, with its lowest 50% of atoms held.", "dft": "Plane-wave PAW DFT in our DFT code. Each adsorbed fragment and each step was calculated alone on a slab about 11 to 14 Å wide. Learned potentials proposed poses and paths, and rev-vdW-DF2 gave the structures and the adsorbates' harmonic vibrations. r²SCAN+rVV10, optB88-vdW and RPBE are single points on those. optB88-vdW is close kin to rev-vdW-DF2, so their agreement shows little. RPBE has no dispersion, and can leave a molecule unbound on those structures, which acts as a false barrier to its landing, so its kinetics means little for bulky precursors.", "network": "The steps were listed by rule: the loss of each ligand, the scissions of small fragments, chosen transfers of H and of ligands, and the ways to volatile products. A step outside that list may be faster. A metal complex or silane that any of our cycles doses is taken only in the pose in which it lands, even where a step makes it on the face. Some have a form that is lower by 0.2 to about 2 eV, so such a step can be far too slow. No step here joins C* to C2*, which can matter. ", "rates": "Harmonic transition-state theory, on the adsorbates' own modes less a saddle's lowest, with those under 50 cm⁻¹ raised to that, and ideal gases with their full entropy. There's no tunnelling, and equivalent paths count once. Diffusion and a molecule's landing in its adsorbed state are assumed to have no barrier. An atom joins or leaves a solid, with no barrier, as a bare adatom. On a flat face a lone one usually lies well above the solid, so the last ligand may leave more easily at a real step or island. A metal atom can also do so with one of the face's O, as at a kink, and in a further run with one halogen. Either can give etching, which may or may not be real. Where DFT's layers of a compound film's own elements, or of Al or Zn, gather into islands, atoms also pass straight between those and the solids, which can speed etching as well as growth, though a step's values are a lone adatom's. Other atoms first have to leave theirs.", "simulation": "Our own mean-field rate equations, with 15 sites a nm² and nothing fitted to measurements, ran from the clean face for up to 100 cycles. Residues can go on building up for thousands, so even a growth that isn't marked as still changing may later fall, or stop. By-products never return, one with a metal, Si or B but no C or H leaves no faster than its vapour pressure in that functional allows (where it isn't also a reactant, and the calculated solids and 100 Pa of O2 can make it up; RPBE's is often many powers of ten above the others', and can give false etching), and the face keeps its structure. In a cycle, residues stay on top and block the face, and a solid that their chemical potentials favour is only noted. The precursor was also run by itself, on the steps that all its cycles on this face share, and once more with its metal's carbides, nitrides, oxides and phosphides free to grow and one atomic layer of the film within reach. Any carbon of its own can also become graphite, with no barrier, in a third such run, and in no other. In those three its own O, and its N except on a nitride, are crowded as its other fragments are. No other solid has a surface of its own, so the model can miss the growth of an oxide that ends a real window. The cycles ended sooner only where they repeated exactly, or were very slow to integrate. Any others are marked as still changing if their deposit varied by over 5% plus 0.005 atoms a nm² in the last 30, unless they swing. A swing's mean can depend on the time steps. Si or B that nothing takes up stays adsorbed, so its dose limits itself by assumption. Bare foreign adatoms that are under 1e-20 a site name no solid, unless the face also holds islands of them, or bare carbon chains.", "crowding": "A fragment's binding weakens as in DFT's layers of it, or of one with the same two or more atoms other than H, and steeply beyond the densest, which a small cell can make too sharp for a large ligand. Any other, and NH3, is raised by the layer's spreading pressure times its van der Waals footprint, and if it's volatile by at most its binding. Any attraction in DFT's layers is left out, unless single atoms gather into islands. A gas with a calculated vapour pressure counts as volatile above 1e-4 Pa, a sharp switch that can itself start or stop the growth. Only this cycle's own layers lend their curves, so another cycle on this face may crowd the same fragment differently. A molecule that may lie on top of the layer takes almost no room, so one that evaporates slowly can pile up past a layer. A metal complex's saddle is raised as its reactants are, and any other by the mean of its two sides. There are no hydrogen bonds between unlike species, so NH3 and H2O are hindered too much. In 5678 of our rev-vdW-DF2 calculations of a fragment or a saddle in a layer of another, made after this rule was chosen, the mean rise was 0.52 eV, and 0.80 eV by this rule, whose mean error was 0.50 eV (77% of the rises' mean size). 40% of those layers were of O, CO, Cl or F, and 75% on pure metals. A full layer can jam, since a step's products need their whole size in it, which can give a false lack of growth. Growth can be very sensitive to those sizes: making one residue 7% smaller cut one cycle's a hundredfold, and giving fragments that differ only in H their own sizes, in place of one, moved some onsets by over 200 K, in several functionals alike. The model also assumes that H crowds only H, that bare metal atoms crowd only each other, that a co-reactant's own O, N, halogen, Si, B, Al or Zn species crowd only each other (but for O beside a halide or oxide precursor), and that all the rest crowd each other. In DFT's layers those groups do crowd each other. The assumption stands in for a real layer's defects and for reactions on top of it, so the groups' amounts can add up to more than a real face holds. One further run has a single group."}, "checks_against_measurements": ["This model missed our pass mark against published processes (70% of each outcome right, and temperatures within 50 K, better than guessing their median and 75% in order). So did an earlier version, whose cases guided its changes. It ran at its own doses, on flat faces, and is fitted to no case, but wasn't built blind to any. Growth counted, self-limited or not, at any temperature that the paper tried, unless one foreign solid stayed favoured. The figures are rev-vdW-DF2's. Its new cases are too few for a pass. Of 6 processes that grew the metal, it grew it in 3, but all of those are just old cases with one more dose. In 6 that grew an oxide or a nitride, it grew no metal, but nothing else either. For 7 precursors, its temperatures of decomposition were a mean 219 K from the published ones (42% of the absolute temperature; +162 K with its sign), or 120 K (23%; +40 K) if their carbon can become graphite, against 85 K for guessing their median. Many of the published ones are only upper bounds, and one is disputed. On the old cases, which are no test of the changes, it grew the metal in 19 of the 24 that did (RPBE in 4, and rev-vdW-DF2 in 2 if every adsorbate crowds every other), and wrongly in 3 of the 11 that didn't. It was off by 78 K (16%; +58 K) in 18 lowest reported temperatures of growth, against 47 K for guessing, and by 267 K (50%; +255 K) in 8 of decomposition, or 126 K (24%; +37 K) with graphite, against 86 K. Temperatures outside 50 to 650 °C count as those ends, and without graphite 9 of the 15 precursors didn't decompose below 650 °C. Most of the processes that grew the metal burn the ligands of Ru, Rh or Ir, and none confirms the model's growth from a chloride, or of a silicide or an aluminide.", "Against the tabulated enthalpies of 26 whole reactions of 12 precursors (halides, carbonyls and RuO₄), for each molecule of precursor, the mean absolute error was 1.57 eV (47% of the mean size) in rev-vdW-DF2, 1.59 (47%) in r²SCAN+rVV10, 1.94 (57%) in optB88-vdW and 1.76 (52%) in RPBE. Every one was too far uphill in every method, so the methods' spread doesn't show this error. VASP repeated three of them in all but RPBE, and was a further 0.05 to 0.36 eV uphill (2% to 13% of the error). In rev-vdW-DF2, 93 differences between them of over 0.3 eV (5.1 on average) were 15% off, and 95% had the right sign. So rev-vdW-DF2 missed our pass mark (0.5 eV and 15%). For 3 that burn two precursors' ligands, the mean absolute error was 5.53 eV (8.9% of the mean size) in rev-vdW-DF2, 4.46 (7.1%) in r²SCAN+rVV10, 5.67 (9.1%) in optB88-vdW and 4.88 (7.8%) in RPBE. So rev-vdW-DF2 missed our pass mark (the same).", "Against 15 barriers of small molecules on Ru, Rh, Ir and NiAl, derived from measurements (three are those of functionals that match molecular beams, one of them RPBE), the mean absolute error was 0.41 eV (46% of the mean size) in rev-vdW-DF2, 0.50 (55%) in r²SCAN+rVV10, 0.35 (39%) in optB88-vdW and 0.16 (18%) in RPBE. On average rev-vdW-DF2 put the 7 from the gas 0.56 eV (77%) too low, the 5 splittings on the surface 0.29 eV (31%) too low and the 3 recombinations 0.28 eV (22%) too high. In rev-vdW-DF2, 29 differences between them of over 0.2 eV (0.87 on average) were 58% off, and 86% had the right sign. So rev-vdW-DF2 missed our pass mark (0.2 eV and 25%, with differences under 50% off and 85% right in sign). RPBE met it. Trends between faces are barely tested. No measured case had a halogen, a precursor or a large ligand, or was on Mo or a silicide.", "Against 9 binding energies of H, O and small molecules on Ru, Rh and Ir, derived from measurements, the mean absolute error was 0.33 eV (29% of the mean size) in rev-vdW-DF2, 0.49 (43%) in r²SCAN+rVV10, 0.33 (29%) in optB88-vdW and 0.29 (25%) in RPBE. In rev-vdW-DF2, all of them were too strong. RPBE's error is mostly that of NH₃ and two alkanes, which it binds too weakly or not at all. In rev-vdW-DF2, 7 differences between them of over 0.2 eV (0.61 on average) were 25% off, and 100% had the right sign. So rev-vdW-DF2 missed our pass mark (0.2 eV and 25%, with differences under 50% off and 85% right in sign). Trends between faces are barely tested. No measured case had a halogen, a precursor or a large ligand, or was on Mo or a compound."], "this_network": {"fragments": 102, "steps": {"with a saddle": 170, "with no saddle on their lowest proposed path": 5, "with an estimated top": 7, "dropped, since a fragment of theirs falls apart by itself": 2}, "layers": 15}, "how_steps_are_given": "Each functional's list is the reaction energy and the barrier (electronic, in eV), and log10 of the rate constant per second at 200, 300 and 400 °C. All are for the bare face, and count from reactants that lie apart, so crowding changes them. A rate is the constant times each reactant's coverage, and a landing's is for one site at its dose's pressure. The bonds and the prefactor are rev-vdW-DF2's, and the prefactor goes with the electronic barrier at 300 °C. The lists of fastest steps rank only scissions, chosen transfers and desorption, and not additions or most other reverse steps, which may be faster.", "cycle": {"simulation": "rev-vdW-DF2's at 400 °C", "outcome": "no growth of Mo, with solid C favoured", "route": "A closed route for one unit of film, which doesn't run at any useful rate. It's pieced together from the commonest steps in any of that simulation's cycles, with a preference for taking up a co-reactant and for ordinary by-products.", "net": {"reaction": "MoOF4(g) + 3 SiH(CH3)3(g) → Mo(s) + 5/2 SiF(CH3)3(g) + 1/2 SiF3CH3(g) + CO(g) + 3 H2(g)", "electronic energy, and free energy at 200, 300 and 400 °C with each gas at 1 bar, in eV": {"rev-vdW-DF2": [-1.74, -3.8, -4.15, -4.52], "r²SCAN+rVV10": [-1.79, -3.85, -4.2, -4.57], "optB88-vdW": [-1.68, -3.74, -4.1, -4.46], "RPBE": [-1.3, -3.37, -3.72, -4.08]}, "agreement": "The functionals agree on the sign at 300 °C, where they differ by up to 0.48 eV, or 12% of its mean size.", "by_other_methods": {"about": "Enthalpy at 298 K, partly from measurement. The gases and the solid's free atoms are in each method, in Gaussians, with rev-vdW-DF2's vibrations. The atoms condense by their elements' measured enthalpies of sublimation (CRC Handbook, 2000), and a compound forms from its elements in rev-vdW-DF2. It has no spin–orbit coupling, whose lowering of a heavy atom would put deposition further downhill. No rate or simulation uses it. Against the tabulated enthalpies of 12 reductions of gaseous halides and oxides by H₂, the mean absolute error was 0.46 eV (20% of the mean size) in ωB97M-V, 0.55 (23%) in ωB97M(2) and 0.35 (15%) in CCSD(T). So ωB97M-V missed our pass mark (0.5 eV and 15%). On the 26 reactions by which the slabs' methods were checked, the mean absolute error was 0.72 eV (21% of the mean size) in ωB97M-V, 0.85 (25%) in ωB97M(2) and 0.32 (9.4%) in CCSD(T). On the 3 that burn ligands, the mean absolute error was 1.68 eV (2.7% of the mean size) in ωB97M-V, 1.68 (2.7%) in ωB97M(2) and 0.32 (2.1%) in CCSD(T) (on the 1 that gave a value). No scored case had Rh or Ir.", "enthalpy_at_25_°C_eV": {"CCSD(T)": -4.32, "ωB97M-V": -4.17, "ωB97M(2)": -3.53}}}, "doses": [{"dose": "MoOF4", "sum": "MoOF4(g) + 4 Si* → Mo(s) + 4 SiF* + O*", "steps": [{"step": "MoOF4(g) → MoOF4*", "rev-vdW-DF2": [-3.61, 0.0, 3.8, 3.7, 3.7], "r²SCAN+rVV10": [-4.19, 0.0, 3.8, 3.7, 3.7], "optB88-vdW": [-3.7, 0.0, 3.8, 3.7, 3.7], "RPBE": [-2.01, 0.0, 3.8, 3.7, 3.7]}, {"step": "MoOF4* → MoOF3* + F*, with no saddle by assumption", "note": "Many starts of MoOF4* fell apart as they relaxed on the learned potential PET-MAD, so the simulation lets it split and rejoin with no saddle, beside any path that has one. DFT didn't test that.", "reaction_energy_eV": {"rev-vdW-DF2": -0.59, "r²SCAN+rVV10": -0.57, "optB88-vdW": -0.61, "RPBE": -0.79}}, {"step": "MoOF3* → MoOF2* + F*", "rev-vdW-DF2": [-0.16, 0.44, 8.0, 8.8, 9.4], "r²SCAN+rVV10": [-0.23, 0.38, 8.7, 9.4, 9.9], "optB88-vdW": [-0.16, 0.41, 8.3, 9.1, 9.6], "RPBE": [0.0, 0.64, 5.9, 7.0, 7.9], "bonds_at_the_saddle": "Mo–F 2.38 Å", "log10_prefactor": 12.7}, {"step": "MoOF2* → MoOF* + F*", "rev-vdW-DF2": [-0.32, 0.49, 7.6, 8.5, 9.1], "r²SCAN+rVV10": [-0.36, 0.48, 7.7, 8.6, 9.2], "optB88-vdW": [-0.32, 0.47, 7.8, 8.6, 9.2], "RPBE": [-0.27, 0.53, 7.1, 8.1, 8.8], "bonds_at_the_saddle": "Mo–F 2.51 Å", "log10_prefactor": 12.8}, {"step": "MoOF* → MoF* + O*", "rev-vdW-DF2": [-0.1, 0.67, 5.5, 6.8, 7.6], "r²SCAN+rVV10": [-0.15, 0.67, 5.6, 6.8, 7.7], "optB88-vdW": [-0.11, 0.65, 5.8, 7.0, 7.9], "RPBE": [-0.21, 0.56, 6.7, 7.7, 8.5], "bonds_at_the_saddle": "Mo–O 3.62 Å", "log10_prefactor": 12.7}, {"step": "MoF* → Mo* + F*", "rev-vdW-DF2": [0.16, 0.58, 6.5, 7.6, 8.3], "r²SCAN+rVV10": [0.12, 0.62, 6.1, 7.2, 8.0], "optB88-vdW": [0.13, 0.55, 6.8, 7.8, 8.5], "RPBE": [0.41, 0.72, 5.0, 6.3, 7.3], "bonds_at_the_saddle": "Mo–F 2.80 Å", "log10_prefactor": 12.7}, {"step": "Si* + F* → SiF*", "times": "4", "rev-vdW-DF2": [-0.21, 0.83, 4.1, 5.6, 6.7], "r²SCAN+rVV10": [-0.17, 1.03, 1.9, 3.8, 5.2], "optB88-vdW": [-0.18, 0.84, 3.9, 5.5, 6.6], "RPBE": [-0.44, 0.74, 5.0, 6.3, 7.3], "bonds_at_the_saddle": "F–Si 2.20 Å", "log10_prefactor": 12.9}, {"step": "Mo* → Mo(s)", "reaction_energy_eV": {"rev-vdW-DF2": -1.12, "r²SCAN+rVV10": -1.18, "optB88-vdW": -1.03, "RPBE": -0.99}}]}, {"dose": "SiH(CH3)3", "sum": "3 SiH(CH3)3(g) + 4 SiF* + O* → 5/2 SiF(CH3)3(g) + 1/2 SiF3CH3(g) + CO(g) + 3 H2(g) + 4 Si*", "steps": [{"step": "SiH(CH3)3(g) → SiH(CH3)3*", "times": "3", "rev-vdW-DF2": [-0.42, 0.0, 5.0, 4.9, 4.9], "r²SCAN+rVV10": [-0.55, 0.0, 5.0, 4.9, 4.9], "optB88-vdW": [-0.48, 0.0, 5.0, 4.9, 4.9], "RPBE": [0.44, 0.44, -2.6, -1.7, -1.0]}, {"step": "SiH(CH3)3* → Si(CH3)3* + H*, with no saddle by assumption", "times": "3", "note": "Many starts of SiH(CH3)3* fell apart as they relaxed on the learned potential PET-MAD, so the simulation lets it split and rejoin with no saddle, beside any path that has one. DFT didn't test that.", "reaction_energy_eV": {"rev-vdW-DF2": -1.48, "r²SCAN+rVV10": -1.64, "optB88-vdW": -1.29, "RPBE": -1.11}}, {"step": "Si(CH3)3* → Si(CH3)2* + CH3*", "times": "1/2", "rev-vdW-DF2": [-0.39, 0.49, 7.9, 8.8, 9.4], "r²SCAN+rVV10": [-0.43, 0.5, 7.8, 8.7, 9.3], "optB88-vdW": [-0.31, 0.55, 7.3, 8.3, 8.9], "RPBE": [-0.32, 0.61, 6.7, 7.7, 8.5], "bonds_at_the_saddle": "Si–C 2.30 Å", "log10_prefactor": 13.1}, {"step": "Si(CH3)2* → SiCH3* + CH3*", "times": "1/2", "rev-vdW-DF2": [-0.9, 0.22, 10.5, 10.9, 11.1], "r²SCAN+rVV10": [-0.99, 0.22, 10.5, 10.9, 11.2], "optB88-vdW": [-0.83, 0.25, 10.2, 10.6, 10.9], "RPBE": [-0.81, 0.28, 9.8, 10.3, 10.7], "bonds_at_the_saddle": "C–Si 2.20 Å", "log10_prefactor": 12.8}, {"step": "SiF* → Si* + F*", "times": "4", "rev-vdW-DF2": [0.21, 1.04, 1.7, 3.7, 5.0], "r²SCAN+rVV10": [0.17, 1.2, 0.1, 2.3, 3.8], "optB88-vdW": [0.18, 1.02, 2.0, 3.8, 5.2], "RPBE": [0.44, 1.19, 0.2, 2.4, 3.9], "bonds_at_the_saddle": "F–Si 2.20 Å", "log10_prefactor": 12.8}, {"step": "Si(CH3)3* + F* → SiF(CH3)3*", "times": "5/2", "rev-vdW-DF2": [0.56, 1.19, -0.1, 2.1, 3.7], "r²SCAN+rVV10": [0.68, 1.27, -0.9, 1.5, 3.1], "optB88-vdW": [0.4, 1.15, 0.3, 2.4, 4.0], "RPBE": [-0.05, 1.07, 1.1, 3.1, 4.6], "bonds_at_the_saddle": "Si–F 1.76 Å", "log10_prefactor": 12.6}, {"step": "SiF(CH3)3* → SiF(CH3)3(g)", "times": "5/2", "rev-vdW-DF2": [0.54, 0.54, 10.5, 11.4, 11.9], "r²SCAN+rVV10": [0.69, 0.69, 9.0, 10.1, 10.8], "optB88-vdW": [0.65, 0.65, 9.5, 10.5, 11.2], "RPBE": [-0.16, 0.0, 13.0, 13.1, 13.1], "log10_prefactor": 16.1}, {"step": "SiCH3* + F* → SiFCH3*", "times": "1/2", "rev-vdW-DF2": [0.54, 0.71, 4.8, 6.1, 7.1], "r²SCAN+rVV10": [0.66, 0.86, 3.2, 4.8, 5.9], "optB88-vdW": [0.58, 0.71, 4.7, 6.1, 7.0], "RPBE": [0.55, 0.65, 5.4, 6.6, 7.4], "bonds_at_the_saddle": "Si–F 2.17 Å", "log10_prefactor": 12.3}, {"step": "SiFCH3* + F* → SiF2CH3*", "times": "1/2", "rev-vdW-DF2": [-0.19, 0.34, 9.2, 9.9, 10.4], "r²SCAN+rVV10": [-0.17, 0.4, 8.5, 9.3, 9.9], "optB88-vdW": [-0.26, 0.27, 9.9, 10.4, 10.8], "RPBE": [-0.33, 0.3, 9.6, 10.2, 10.7], "bonds_at_the_saddle": "Si–F 2.35 Å", "log10_prefactor": 12.8}, {"step": "SiF2CH3* + F* → SiF3CH3*", "times": "1/2", "note": "Its top is the highest of several saddles.", "rev-vdW-DF2": [0.69, 0.99, 1.5, 3.3, 4.6], "r²SCAN+rVV10": [0.8, 1.03, 1.1, 3.0, 4.3], "optB88-vdW": [0.65, 1.04, 1.0, 2.9, 4.3], "RPBE": [0.32, 1.02, 1.2, 3.0, 4.4], "bonds_at_the_saddle": "Si–F 1.69 Å", "log10_prefactor": 12.0}, {"step": "SiF3CH3* → SiF3CH3(g)", "times": "1/2", "rev-vdW-DF2": [0.32, 0.32, 12.5, 12.9, 13.1], "r²SCAN+rVV10": [0.46, 0.46, 11.0, 11.7, 12.1], "optB88-vdW": [0.41, 0.41, 11.6, 12.1, 12.5], "RPBE": [-0.23, 0.0, 13.0, 13.1, 13.1], "log10_prefactor": 15.7}, {"step": "CH3* → CH2* + H*", "rev-vdW-DF2": [-0.24, 0.65, 7.5, 8.5, 9.2], "r²SCAN+rVV10": [-0.32, 0.68, 7.2, 8.2, 9.0], "optB88-vdW": [-0.21, 0.69, 7.1, 8.2, 8.9], "RPBE": [-0.2, 0.69, 7.2, 8.2, 9.0], "bonds_at_the_saddle": "C–H 1.59 Å", "log10_prefactor": 14.3}, {"step": "CH2* → CH* + H*", "rev-vdW-DF2": [-0.77, 0.17, 11.3, 11.5, 11.6], "r²SCAN+rVV10": [-0.85, 0.16, 11.4, 11.5, 11.7], "optB88-vdW": [-0.77, 0.2, 11.0, 11.2, 11.4], "RPBE": [-0.75, 0.18, 11.2, 11.4, 11.5], "bonds_at_the_saddle": "C–H 1.51 Å", "log10_prefactor": 13.0}, {"step": "CH* → C* + H*", "rev-vdW-DF2": [-0.01, 1.11, 2.3, 4.2, 5.5], "r²SCAN+rVV10": [-0.03, 1.18, 1.5, 3.5, 4.9], "optB88-vdW": [0.04, 1.17, 1.6, 3.6, 5.0], "RPBE": [0.16, 1.24, 0.9, 3.0, 4.5], "bonds_at_the_saddle": "C–H 1.53 Å", "log10_prefactor": 13.9}, {"step": "C* + O* → CO*", "rev-vdW-DF2": [1.73, 2.56, -13.8, -9.0, -5.7], "r²SCAN+rVV10": [1.88, 2.79, -16.1, -11.0, -7.4], "optB88-vdW": [1.71, 2.54, -13.5, -8.8, -5.5], "RPBE": [1.4, 2.42, -12.3, -7.8, -4.7], "bonds_at_the_saddle": "C–O 1.88 Å", "log10_prefactor": 13.5}, {"step": "CO* → CO(g)", "rev-vdW-DF2": [1.97, 1.97, -4.7, -1.1, 1.4], "r²SCAN+rVV10": [2.17, 2.17, -6.7, -2.8, -0.1], "optB88-vdW": [1.91, 1.91, -4.0, -0.5, 1.8], "RPBE": [1.45, 1.45, 0.9, 3.5, 5.3], "log10_prefactor": 16.2}, {"step": "2 H* → H2*, with no saddle by assumption", "times": "3", "note": "Many starts of H2* fell apart as they relaxed on the learned potential PET-MAD, so the simulation lets it split and rejoin with no saddle, beside any path that has one. DFT didn't test that.", "reaction_energy_eV": {"rev-vdW-DF2": 1.01, "r²SCAN+rVV10": 1.13, "optB88-vdW": 0.99, "RPBE": 0.95}}, {"step": "H2* → H2(g)", "times": "3", "rev-vdW-DF2": [0.4, 0.4, 10.5, 11.1, 11.6], "r²SCAN+rVV10": [0.49, 0.49, 9.5, 10.3, 10.9], "optB88-vdW": [0.35, 0.35, 11.0, 11.6, 11.9], "RPBE": [0.21, 0.21, 12.6, 12.8, 13.0], "log10_prefactor": 14.7}]}]}, "competing_reactions": {"fastest_steps_of_each_reactant_and_ligand": {"MoOF4*": [{"step": "MoOF4* → MoOF3* + F*, with no saddle by assumption", "values": "as above"}, {"step": "MoOF4* → MoF4* + O*", "rev-vdW-DF2": [-0.93, 0.13, 11.3, 11.6, 11.8], "r²SCAN+rVV10": [-0.98, 0.12, 11.4, 11.6, 11.8], "optB88-vdW": [-0.93, 0.12, 11.5, 11.7, 11.8], "RPBE": [-0.93, 0.1, 11.7, 11.9, 12.0], "bonds_at_the_saddle": "Mo–O 2.60 Å", "log10_prefactor": 12.7}, {"step": "MoOF4* → MoOF3* + F*", "rev-vdW-DF2": [-0.59, 0.18, 10.6, 10.9, 11.2], "r²SCAN+rVV10": [-0.57, 0.09, 11.5, 11.7, 11.8], "optB88-vdW": [-0.61, 0.17, 10.7, 11.0, 11.2], "RPBE": [-0.79, 0.37, 8.5, 9.2, 9.7], "bonds_at_the_saddle": "Mo–F 2.42 Å", "log10_prefactor": 12.5}, {"step": "MoOF4* → MoOF4(g)", "rev-vdW-DF2": [3.61, 3.61, -20.1, -13.5, -8.9], "r²SCAN+rVV10": [4.19, 4.19, -26.3, -18.6, -13.3], "optB88-vdW": [3.7, 3.7, -21.1, -14.4, -9.7], "RPBE": [2.01, 2.01, -3.1, 0.5, 3.0], "log10_prefactor": 18.2}], "SiH(CH3)3*": [{"step": "SiH(CH3)3* → Si(CH3)3* + H*, with no saddle by assumption", "values": "as above"}, {"step": "SiH(CH3)3* → SiH(CH3)3(g)", "rev-vdW-DF2": [0.42, 0.42, 11.4, 12.1, 12.6], "r²SCAN+rVV10": [0.55, 0.55, 10.1, 11.0, 11.6], "optB88-vdW": [0.48, 0.48, 10.8, 11.6, 12.1], "RPBE": [-0.44, 0.0, 13.0, 13.1, 13.1], "log10_prefactor": 15.8}, {"step": "SiH(CH3)3* → Si(CH3)3* + H*", "note": "Its top isn't a converged saddle, but is held where a learned potential's was.", "rev-vdW-DF2": [-1.48, 0.17, 9.8, 10.1, 10.2], "r²SCAN+rVV10": [-1.64, 0.15, 10.0, 10.2, 10.4], "optB88-vdW": [-1.29, 0.22, 9.2, 9.6, 9.8], "RPBE": [-1.11, 0.32, 8.2, 8.7, 9.1], "log10_prefactor": 11.5}]}, "the_precursor_alone": {"about": "One dose and purge of the precursor on the clean face at 400 °C, in rev-vdW-DF2's simulation.", "gases_given_off_less_taken_up_per_nm2": {"MoOF4(g)": -6.8, "MoF5(g)": 2.8, "MoO2F2(g)": 0.8, "MoOF3(g)": 0.39, "MoF4(g)": 0.15}, "left_on_each_nm2": {"F*": 9.5, "O*": 4.8}, "doubt": "For its gases to leave at 400 °C, the model's crowding has to weaken their binding: MoF5's by at least 1.3 eV, MoO2F2's by at least 1.5 eV and MoOF3's by at least 1.5 eV. On a real face they may stay, or react in another way.", "one_of_its_routes": "MoOF4(g) → 1/5 Mo(s) + 4/5 MoF5(g) + O*", "steps": [{"step": "MoOF4(g) → MoOF4*", "values": "as above"}, {"step": "MoOF4* → MoF4* + O*", "times": "4/5", "values": "as above"}, {"step": "MoOF4* → MoOF3* + F*, with no saddle by assumption", "times": "1/5", "values": "as above"}, {"step": "MoOF3* → MoF3* + O*", "times": "1/5", "rev-vdW-DF2": [-0.43, 0.38, 8.9, 9.6, 10.1], "r²SCAN+rVV10": [-0.48, 0.34, 9.3, 9.9, 10.3], "optB88-vdW": [-0.42, 0.37, 9.0, 9.6, 10.1], "RPBE": [-0.37, 0.45, 8.1, 8.9, 9.5], "bonds_at_the_saddle": "Mo–O 2.86 Å", "log10_prefactor": 12.9}, {"step": "MoF3* → MoF2* + F*", "times": "1/5", "rev-vdW-DF2": [-0.44, 0.35, 9.0, 9.7, 10.1], "r²SCAN+rVV10": [-0.51, 0.34, 9.2, 9.8, 10.2], "optB88-vdW": [-0.47, 0.33, 9.2, 9.8, 10.3], "RPBE": [-0.25, 0.53, 7.1, 8.1, 8.8], "bonds_at_the_saddle": "Mo–F 2.26 Å", "log10_prefactor": 12.8}, {"step": "MoF2* → MoF* + F*", "times": "1/5", "rev-vdW-DF2": [0.3, 0.93, 4.0, 5.7, 6.9], "r²SCAN+rVV10": [0.25, 0.94, 3.9, 5.6, 6.8], "optB88-vdW": [0.3, 0.93, 4.0, 5.7, 7.0], "RPBE": [0.15, 0.79, 5.5, 6.9, 8.0], "bonds_at_the_saddle": "Mo–F 2.29 Å", "log10_prefactor": 13.9}, {"step": "MoF* → Mo* + F*", "times": "1/5", "values": "as above"}, {"step": "MoF4* + F* → MoF5*, with no saddle by assumption", "times": "4/5", "note": "Many starts of MoF5* fell apart as they relaxed on the learned potential PET-MAD, so the simulation lets it split and rejoin with no saddle, beside any path that has one. DFT didn't test that.", "reaction_energy_eV": {"rev-vdW-DF2": 0.63, "r²SCAN+rVV10": 0.6, "optB88-vdW": 0.64, "RPBE": 0.44}}, {"step": "MoF5* → MoF5(g)", "times": "4/5", "rev-vdW-DF2": [4.0, 4.0, -23.3, -16.0, -11.0], "r²SCAN+rVV10": [4.52, 4.52, -28.8, -20.6, -14.8], "optB88-vdW": [4.08, 4.08, -24.1, -16.7, -11.6], "RPBE": [2.62, 2.62, -8.6, -3.9, -0.6], "log10_prefactor": 19.2}, {"step": "Mo* → Mo(s)", "times": "1/5", "values": "as above"}]}, "by_thermodynamics": {"about": "Each reactant's most favourable overall reaction by itself or with the film, whatever its rate, among the calculated solids and this network's gases, by rev-vdW-DF2's free energy at 300 °C.", "MoOF4": "none", "SiH(CH3)3": {"reaction": "9 Mo(s) + SiH(CH3)3(g) → Mo3Si(s) + 3 Mo2C(s) + 5 H2(g)", "electronic energy, and free energy at 200, 300 and 400 °C with each gas at 1 bar, in eV": {"rev-vdW-DF2": [-0.71, -3.59, -4.0, -4.42], "r²SCAN+rVV10": [-0.13, -3.01, -3.42, -3.84], "optB88-vdW": [-0.32, -3.21, -3.61, -4.04], "RPBE": [0.43, -2.45, -2.85, -3.28]}, "agreement": "The functionals agree on the sign at 300 °C, where they differ by up to 1.15 eV, or 33% of its mean size."}}, "decomposition_in_the_gas": {"method": "Single points in Gaussian bases in our DFT code, on PBE0-D3(BJ) structures, for the single steps that a search with the learned potential OrbMol-v2 found likeliest. Saddles have transition-state theory's rates, and bonds that break without one a ceiling, from rejoining at every collision. The rates are for 10 Pa of the vapour in 100 Pa of N2, and are forward ones alone, so less is lost where the products rejoin. Surfaces, chains and routes of several steps aren't counted, and can be far faster. Against 5 measured rates of silanes' and aluminium alkyls' eliminations at high pressure, the rates were off by a mean factor of 18.1 in ωB97M-V, 19.8 in PBE0-D3(BJ) and 86.0 in r²SCAN-D4. As free-energy barriers, in ωB97M-V, 8 differences between them of over 0.2 eV (0.68 on average) were 29% off, and 100% had the right sign. So ωB97M-V missed our pass mark (tenfold, with differences under 50% off and 85% right in sign). No transition metal's rate was checked, nor the slowing at low pressure. These rates aren't in the simulation.", "MoOF4": {"fastest_at_400_°C": "MoOF4 → MoOF3 + F", "log10 of a ceiling on the calculated channels' forward rate per second at 200, 300 and 400 °C": {"ωB97M-V": [-27.2, -19.4, -14.2], "PBE0-D3(BJ)": [-27.4, -19.6, -14.3], "r²SCAN-D4": [-32.3, -23.6, -17.5], "ωB97M(2)": [-28.7, -20.7, -15.2], "CCSD(T)": [-27.8, -19.9, -14.6]}}, "SiH(CH3)3": {"fastest_at_400_°C": "SiH(CH3)3 → Si(CH3)2 + CH4", "log10 of the calculated channels' forward rate per second at 200, 300 and 400 °C": {"ωB97M-V": [-21.5, -15.3, -10.8], "PBE0-D3(BJ)": [-20.0, -14.0, -9.5], "r²SCAN-D4": [-19.3, -13.0, -8.4], "ωB97M(2)": [-22.0, -15.7, -11.0], "CCSD(T)": [-21.1, -14.9, -10.3]}}}}, "simulated_growth": {"about": "Simulated every 25 °C. Growth is the metal's atoms a nm² in the last cycle, and counts from 0.15. It's unlimited, as in chemical vapour deposition, if it's over 30 or if a dose of the precursor by itself still deposits over a quarter as much after 200 to 1,900 s of it, on the shared steps, which lack any traps or routes that this cycle's add. That deposit may then still be changing, by tenfold or more. What one reactant deposits otherwise is named at about that share, and etching is a net loss of the metal. Such rates assume an endless supply of gas. Self-limited growth needn't be saturated, since the cycle may clear the residues that stop a reactant by itself. A window is where growth is self-limited, the metal's share of the deposit is within 9 at.% of the film's, the precursor doesn't go on depositing with its residues, and no foreign solid is named. One is named only if it's favoured at the end of every dose (in unlimited growth, of the precursor's), among the elements and the incomplete set of compounds, nearly all binary, that were calculated. The face also has to hold over one atom a nm² of each of its foreign elements, even if only in whole ligands, so a solid may be favoured within a window too. Of several, the one that gains most for each of its atoms is named, though another may be more stable. Where the cycles swing, and no solid passes that test in all of them, one that passes it in over half of them is named. All four functionals put every checked deposition from a halide, a carbonyl or RuO4 too far uphill, by about half of its enthalpy's mean size, so a lack of growth, or etching, may be false even where they agree.", "doubt": "MoF5 leaves as fast as its vapour pressure in the model allows at 50 °C in r²SCAN+rVV10. That rate is an upper bound, and the pressure can be several powers of ten off, so any etching, onset or end of growth there is unsure. Near or below the simulated amounts of C*, DFT's layers rebuild the face or react, so their saturation is unsure, and a real face may go on reacting.", "rev-vdW-DF2": {"outcomes": {"50 °C": "no growth of Mo", "75 to 650 °C": "no growth of Mo, with solid C favoured"}, "°C": [100, 150, 200, 250, 300, 350, 400], "Mo in a cycle": [0, 0, 0, 0, 0, 0, 0], "Mo from the precursor alone": [0, 0, 0, 0, 0, 0, 0], "at_400_°C_where_the_cycles_give_no_growth": {"left_on_each_nm2": {"Si*": 8.5, "C2*": 6.7, "SiCH3*": 2.3, "C*": 0.86}}}, "r²SCAN+rVV10": {"outcomes": {"50 °C": "no growth of Mo, with solid C favoured", "75 °C": "no growth of Mo", "100 to 400 °C": "no growth of Mo, with solid C favoured", "425 to 500 °C": "self-limited growth, with solid C favoured", "525 to 650 °C": "no growth of Mo, with solid C favoured"}, "°C": [100, 150, 200, 250, 300, 350, 400], "Mo in a cycle": [0.026, 0, 0, 0, 0, 0, 0], "Mo from the precursor alone": [0, 0, 0, 0, 0, 0, 0], "where_the_layer_swings_from_cycle_to_cycle_so_that_the_last_ones'_mean_is_given": "425 to 500 and 600 °C", "at_400_°C_where_the_cycles_give_no_growth": {"left_on_each_nm2": {"C2*": 5.5, "SiCH3*": 3.6, "SiF*": 3.5, "O*": 3.0}}}, "optB88-vdW": {"outcomes": {"50 °C": "no growth of Mo", "75 to 650 °C": "no growth of Mo, with solid C favoured"}, "°C": [100, 150, 200, 250, 300, 350, 400], "Mo in a cycle": [0, 0, 0, 0, 0, 0, 0], "Mo from the precursor alone": [0, 0, 0, 0, 0, 0, 0], "where_the_layer_swings_from_cycle_to_cycle_so_that_the_last_ones'_mean_is_given": "375 °C", "at_400_°C_where_the_cycles_give_no_growth": {"left_on_each_nm2": {"C2*": 6.6, "SiCH3*": 6.6, "C*": 1.0, "Si*": 0.11}}}, "RPBE": {"outcomes": {"50 to 225 °C": "no growth of Mo", "250 to 650 °C": "no growth of Mo, with solid C favoured"}, "°C": [100, 150, 200, 250, 300, 350, 400], "Mo in a cycle": [0, 0, 0, 0, 0, 0, 0], "Mo from the precursor alone": [0, 0, 0, 0, 0, 0, 0], "at_400_°C_where_the_cycles_give_no_growth": {"left_on_each_nm2": {"C2*": 6.8, "SiCH3*": 6.5, "C*": 0.56, "Si*": 0.13}}}, "rev-vdW-DF2, if every adsorbate crowds every other": {"50 °C": "no growth of Mo", "75 to 650 °C": "no growth of Mo, with solid MoO2 favoured"}, "rev-vdW-DF2, if a metal atom can join or leave the film with one halogen, as at a kink": {"50 to 650 °C": "no growth of Mo, with solid C favoured"}}, "one_simulated_cycle": {"about": "Cycle 100 of rev-vdW-DF2's simulation at 400 °C, on each nm². Only the largest amounts are given.", "doses": [{"dose": "MoOF4", "gases_given_off_less_taken_up": {"MoOF4(g)": -0.017, "MoOF3(g)": 0.017}, "left_after_its_purge": {"Si*": 8.5, "C2*": 6.7, "SiCH3*": 2.3, "C*": 0.86}}, {"dose": "SiH(CH3)3", "gases_given_off_less_taken_up": {"CH3(g)": 0.048, "SiH(CH3)3(g)": -0.02, "CH4(g)": 0.015, "SiF2(g)": 0.0053}, "left_after_its_purge": {"Si*": 8.5, "C2*": 6.7, "SiCH3*": 2.3, "C*": 0.86}}], "atoms_still_piling_up_in_each_cycle": {"Si": 0.011}}, "simulated_window_up_to_400_°C": {"rev-vdW-DF2": "none", "r²SCAN+rVV10": "none", "optB88-vdW": "none", "RPBE": "none", "agreement": "No functional has one.", "rev-vdW-DF2, if every adsorbate crowds every other": "none", "rev-vdW-DF2, if a metal atom can join or leave the film with one halogen, as at a kink": "none"}}